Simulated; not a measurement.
{"formula": "Ca4Pt2Zn3", "space_group": "C2/m", "property": "Bader charges", "method": {"name": "r²SCAN, with Bader's analysis of the density", "program": "our DFT code", "known_error": "In our tests on over 100 crystals, our DFT code's and VASP's mean charges of an element differed by 0.01 e in the median, and by about 0.3 e at most, in perchlorates, where our DFT code's match a calculation with all the electrons."}, "notes": ["Sites are numbered by element in the order of the structure's list, and are given only where an element's atoms differ by 0.05 e or more.", "A Bader charge is not an oxidation state: in a salt it's usually smaller, and in an alloy it also counts how the atoms share the space.", "Our own script averages the atoms' charges, and gives any maximum of the density on a bond between two like atoms of a non-metal or metalloid to those atoms.", "Electrons between the atoms, as in an electride, count as an atom's unless the density has a maximum there.", "The values leave out spin–orbit coupling."], "values": {"mean_charges_e": {"Ca": 1.28, "Pt": -1.8, "Zn": -0.51}, "charges_of_unlike_sites_e": {"Zn1": 0.01, "Zn2": -0.76}, "mean_basin_volumes_Å3": {"Ca": 17.0, "Pt": 32.1, "Zn": 26.8}}, "structure": {"cell": {"a": 15.599, "b": 4.116, "c": 6.991, "beta": 108.77}, "sites": [["Ca", "4i", 0.2298, 0, 0.185], ["Ca", "4i", 0.4249, 0, 0.6354], ["Pt", "4i", 0.4018, 0, 0.0521], ["Zn", "2a", 0, 0, 0], ["Zn", "4i", 0.0974, 0, 0.7279]], "relaxed_in": "r²SCAN", "starting_structure": "a calculated one from the Alexandria database"}, "ground_state": {"method": "r²SCAN", "program": "our DFT code", "energy_above_hull_meV_per_atom": 57, "magnetic_order": "none"}, "run_times": {"this_property": ["Our DFT code, r²SCAN single point with Bader charges (9 atoms, 432 k-points): 13 s on 16 vCPUs (AMD EPYC)."]}}